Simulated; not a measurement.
{"formula": "HfNbMo", "space_group": "Amm2", "property": "optical response and colour of a metal", "method": {"name": "r²SCAN", "program": "dft", "known_error": "In our tests on 21 metals, its reflectance near 633 nm missed the measured one by 4 percentage points in the median, but by 19 to 28 in copper, TiN and AuAl₂, and in an earlier test by 38 in VN."}, "notes": ["The spectrum is that of independent particles, without local fields or spin–orbit coupling. The free electrons' damping isn't calculated, but taken as 0.1 eV. The transitions between bands are smeared by 0.1 eV, and their lifetimes, which would smooth peaks and dips, are left out.", "A reflectance is a flat surface's at normal incidence, and the colour is that of its mirror reflection in daylight. They and ε are means over polarisations. The film is free-standing and has that mean ε, and the sunlight is AM1.5G. The sphere is far smaller than the wavelength, and a value for a range is a mean over photon energy.", "The lowest plasmon is taken as the first energy at which ε₁ rises through zero with an ε₂ under 2, or under 5 if that zero is sharp. The strongest peak of energy loss can lie far higher. Over 8 eV ε₁ often grazes zero, so the plasmon can be many eV wide, and another zero could have counted. Its energy hasn't been tested against measurement."], "structure": {"cell": {"a": 8.796, "b": 5.489, "c": 9.341}, "sites": [["Hf", "4c", 0.1933, 0, 0], ["Hf", "4c", 0.318, 0, 0.3343], ["Nb", "4c", 0.2552, 0, 0.6655], ["Nb", "4d", 0, 0.243, 0.2531], ["Mo", "2a", 0, 0, 0.4985], ["Mo", "2b", 0.5, 0, 0.8381], ["Mo", "4e", 0.5, 0.2422, 0.0811]], "relaxed_in": "r²SCAN", "starting_structure": "a calculated one from the Alexandria database"}, "values": {"unscreened_plasma_energy_of_free_electrons_eV": 3.94, "least_unscreened_plasma_energy_over_polarisations_eV": 2.35, "polarisation_of_plasmon_and_onset": "along c", "lowest_plasmon_eV": 20.91, "interband_onset_eV": null, "reflectance_percent": {"450 nm": 59, "550 nm": 62, "633 nm": 64, "650 nm": 64}, "permittivity_at_633_nm": {"ε1": -4.1, "ε2": 34}, "interband_ε2": {"0.5 eV": 79, "0.75 eV": 58, "1 eV": 53, "1.25 eV": 45, "1.5 eV": 42, "2 eV": 33, "3 eV": 21, "5 eV": 9.1}, "plasmonic_quality_−ε1/ε2_at_633_nm": 0.12, "colour_CIELAB": {"L*": 83, "a*": 1, "b*": 3, "C*": 3}, "sunlight_absorbed_by_an_opaque_piece_percent": 35, "daylight_through_a_10_nm_film_percent": 14, "width_of_hyperbolic_range_eV": 0.0, "absorption_of_a_small_sphere_in_water_um2_per_um3": {"400 to 700 nm": 10, "700 to 1350 nm": 3.3}, "mean_interband_ε2_from_800_to_2500_nm": 53}, "ground_state": {"method": "r²SCAN", "program": "dft", "energy_above_hull_meV_per_atom": 25, "magnetic_order": "none"}, "notes_on_the_results": {"notes": ["The free electrons' plasma energy is 3.94 eV (2.4 along a, 4.5 along b and 4.6 along c). The plasmon is given for light polarised along c, where the crystal conducts best. That polarisation's ε₁ first rises through zero at 1.31 eV, but with an ε₂ of 42 that is too damped to count as a plasmon. The lowest zero that is sharp, or has little loss, is the plasmon at 20.91 eV.", "Up to 8 eV, the mean ε₂ of the transitions between bands has a local peak of 11 at 5.8 eV. For light polarised along c, the ε₂ of the transitions between bands is already over 1 at 0.3 eV, the lowest energy that is looked at, so no onset is given. A clear window, in which it stays under 1 just above the plasmon, is looked for only where the plasmon lies under 5 eV.", "At 633 nm, depending on the polarisation, it reflects 65% along a, 63% along b and 64% along c, a contrast of 2 points.", "The absorption of a small sphere of it in water has no strong, clear peak between 0.5 and 5 eV, but rises to 58 μm² per μm³ by 5 eV. The sphere's plasmon needs ε₁ near −3.5 and a small ε₂.", "From 0.49 eV to 1.78 eV, ε₁ is negative for one polarisation and positive for another. But to count as hyperbolic it has to be larger in size than ε₂ in both, and no such range is 0.05 eV wide. Within that stretch it comes nearest at 0.68 eV, where ε is 26 + 65i along a, −22 + 61i along b and −31 + 71i along c.", "The remaining notes are on the crystal's structure and ground state.", "Another structure of this formula, one from Alexandria in space group Imma, lies 21 meV per atom below the crystal."]}, "run_times": {"this_property": ["r²SCAN single point with independent-particle optics (12 atoms, 288 k-points, 144-point k-mesh for the optics, 235 bands, k·p interpolation between the k-points): 8.8 min on 4 vCPUs (Intel Xeon)."]}}